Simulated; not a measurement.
{"formula": "MoF5", "space_group": "C2/m", "property": "magnetic ordering temperature, exchange couplings and magnons", "method": {"name": "r²SCAN+U+rVV10 (U = 2.7 eV on Mo) fit to collinear orders' energies, with a classical Monte Carlo", "program": "The DFT code and UppASD 6.0.2", "known_error": "On oxides and fluorides with a U it was mostly too low, and came within a quarter of the measured ordering temperature for 7 of 9 in our first test but only 1 of 11 in a second, where it gave 0.1 to 2 times the measured one, and it was far too high for a ferromagnetic iodide."}, "notes": ["These values belong to the calculated collinear order, which may well not be the real one, and another order would have others.", "The couplings are from the energies of collinear orders, with the relaxed crystal held. 14 runs were made, in cells of up to 48 atoms. The k-meshes have 16 to 36 points.", "The model leaves out anisotropy, which can hold a collinear order against a small gain.", "The Curie–Weiss temperature is much rougher than an ordering temperature, and can have the wrong sign where couplings compete.", "A coupling's neighbours are the number of such pairs that an atom of its first site has, on average.", "With the same couplings, quantum spins S would have mean-field and Curie–Weiss temperatures (S + 1)/S times as large as these classical ones.", "With a U the couplings and magnons may still be too strong. Classical spins order too low, which can hide that in the temperature.", "An element's sites are numbered as they come in the structure.", "The remaining notes are on the crystal's structure and ground state.", "r²SCAN+U+rVV10 can choose the wrong magnetic order, or give one to a crystal that really has none.", "A U can give moments to a compound with one d electron that really has none, as it does the metal SrVO₃, and VO₂, whose ions really pair."], "caution": "Some of these results are doubtful; see the notes after them.", "values": {"curie_temperature_K": null, "mean_field_temperature_K": null, "curie_weiss_temperature_K": -65, "model_keeps_the_order": false, "magnon_bandwidth_meV": null, "mean_spins_with_what_they_induce_μB": {"Mo1": 1.0, "Mo2": 1.0}, "chief_couplings": [{"pair": "Mo1–Mo2", "distance_Å": 4.12, "neighbours": 2, "spins": "opposed", "J_meV": -8.3}, {"pair": "Mo1–Mo1", "distance_Å": 4.83, "neighbours": 2, "spins": "parallel", "J_meV": -0.12}, {"pair": "Mo1–Mo1", "distance_Å": 4.92, "neighbours": 2, "spins": "parallel", "J_meV": -0.17}]}, "structure": {"cell": {"a": 9.359, "b": 14.082, "c": 4.917, "beta": 98.99}, "sites": [["Mo", "4g", 0, 0.207, 0], ["Mo", "4i", 0.2605, 0, 0.7447], ["F", "4i", 0.1286, 0, 0.4309], ["F", "4i", 0.3427, 0, 0.1045], ["F", "8j", 0.1118, 0.1879, 0.332], ["F", "8j", 0.118, 0.2967, 0.8776], ["F", "8j", 0.1275, 0.1025, 0.8697], ["F", "8j", 0.1249, 0.4058, 0.3631]], "relaxed_in": "r²SCAN+U+rVV10 (U = 2.7 eV on Mo)", "starting_structure": "a calculated one from the Materials Project"}, "ground_state": {"method": "r²SCAN+U+rVV10", "program": "dft", "energy_above_hull_meV_per_atom": 0, "magnetic_order": "ferrimagnetic"}, "notes_on_the_results": {"notes": ["They are fitted to E = −Σ J e·e over pairs of unit vectors, so a positive J favours parallel spins. There are 7 couplings, out to 5.0 Å, which take in those of longer bonds. Of the couplings, 4 are too small to tell from none, and taken as none. The fit misses the energies by 0.07 meV per spin, where those energies span 17 meV per spin.", "All of one atom's couplings add up to: Mo1 +16.0, Mo2 +16.6 meV. In such a sum each counts as positive where it favours this order. In the model, parallel spins lie 17 meV per spin above this order, with the structure held.", "Cooled in UppASD, the model ends in another collinear order, 0.29 meV per spin below this order. That gain is 3.4% of the cooled state's energy. In that state the Mo1–Mo1 pairs at 4.83 Å that are parallel in this order have a mean cosine of −1.00, and the Mo1–Mo1 pairs at 4.92 Å that are parallel in this order have a mean cosine of −1.00.", "In a classical Monte Carlo (UppASD) the cooled state orders at 2.6 K, against 65 K in mean field. Since that state isn't the collinear order that was calculated, neither of its temperatures is given as a value. Many other orders have almost the same energy, and the order in which the simulated sample began may only be frozen in, so the Monte Carlo's figure is an upper bound.", "The remaining notes are on the crystal's structure and ground state.", "Its opposed Mo moments are equal, as in an antiferromagnet, and it counts as ferrimagnetic only because no symmetry relates their sites.", "The gap in r²SCAN+U+rVV10 may be too narrow, but a U on Mo or W can also open a gap in a crystal that is really a metal."]}, "run_times": {"this_property": ["r²SCAN+U+rVV10 single point, 14 runs (spin-polarised): from 7 s (24 atoms, 36 k-points) to 33 s (48 atoms, 18 k-points) on 16 vCPUs (AMD EPYC), summing to 4.2 min.", "UppASD, classical Heisenberg Monte Carlo temperature scan with the model's ground state (4 spins and 8 couplings per cell, supercells of some thousands of spins): 20 s on 16 vCPUs (AMD EPYC).", "Together these used 72 vCPU-minutes."]}}